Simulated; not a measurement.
{"formula": "Ti5SnSb2", "space_group": "I4/mcm", "property": "a calculation that gave no result", "of": {"calculation": "the spins' linear response", "settings": {"transition": "Curie", "functional": "r2SCAN"}}, "method": {"name": "the spins' linear response, for the crystal as relaxed in r²SCAN", "program": "dft"}, "caution": "The crystal's structure or ground state is in some doubt; see the notes after the results.", "structure": {"cell": {"a": 10.507, "c": 5.41}, "sites": [["Ti", "4b", 0, 0.5, 0.25], ["Ti", "16k", 0.0777, 0.2289, 0], ["Sn", "4a", 0, 0, 0.25], ["Sb", "8h", 0.1635, 0.6635, 0]], "relaxed_in": "r²SCAN", "starting_structure": "a calculated one, made by putting other elements into a structure from the Materials Project or the Crystallography Open Database and relaxing it with the learned potential PET-OMat"}, "ground_state": {"method": "r²SCAN", "program": "dft", "energy_above_hull_meV_per_atom": 0, "magnetic_order": "ferromagnetic", "kind_of_order_is_decided_in_this_method": false}, "notes_on_the_results": {"notes": ["The calculation in r²SCAN gave no ordering temperature. In this calculation the moments die, so there is nothing to couple.", "The remaining notes are on the crystal's structure and ground state.", "The magnetic order is undecided, since the lowest states are too close to rank with confidence. DFT often gives a metal weak moments that the real one lacks, so this one's may not be real."]}, "run_times": {"this_calculation": ["r²SCAN single point (16 atoms, 45 k-points, spin-polarised, light settings): 48 s on 4 vCPUs (AMD EPYC)."]}}